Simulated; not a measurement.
{"property": "hyperfine couplings of a paramagnetic defect, as ESR and ENDOR would see them", "host": "wurtzite ZnO", "formula": "ZnO", "defect": "Ag on a site of Zn next to S on a site of O", "symbol": "Ag_Zn–S_O", "charge": 0, "spin_S": "1/2", "method": "Every coupling is calculated by DFT, and not measured, in the plane-wave PAW program VASP 6.6.1 (a patched build), with the tensors as in Szász, Hornos, Marsman and Gali (Phys. Rev. B 88, 075202). Each is under its method's name: the screened hybrid HSE06; DD-PBE0, an unscreened hybrid with a share of 1/ε∞ = 0.229 of exact exchange (with ε∞ from r²SCAN in our DFT code); the meta-GGA r²SCAN; or the GGA PBEsol. With less exact exchange a trapped carrier tends to spread further. The cell has 140 sites, on r²SCAN's lattice from our DFT code, with the Γ point alone, a cutoff of 400 eV and the PAW files Ag_sv_GW, O, S_GW and Zn_GW. The starting structure and the spin came from an earlier search over sites, shapes and spins, in r²SCAN and HSE06 in our DFT code. HSE06 relaxed it at that spin, aiming at forces under 0.05 eV/Å. Each method was then made self-consistent at that one structure and spin, from HSE06's orbitals. To show the one k-point's error, which is probably smaller in the hybrids, PBEsol was also run on a 2×2×2 Monkhorst–Pack mesh. The contact term includes VASP's perturbative term for the core's polarisation at Ag and O, which VASP finds with a GGA's potential in every method. It leaves out the frozen core's polarisation at S and Zn. The calculation is scalar-relativistic, with no spin–orbit coupling, and so has no g shift and no orbital term. It has no vibrations either. Nuclear spins, moments and abundances are from EasySpin's table, after Stone (IAEA INDC(NDS)-0658 and 0650). For Zn the quadrupole moment is from Stone's later table (INDC(NDS)-0833).", "lab_check": "For transition-metal guests' own nuclei, the method missed its check against 28 measured couplings: HSE06's median error in a coupling's size was 39%, with 8 within 30%. DD-PBE0's was 39%, r²SCAN's 51% and PBEsol's 48%. Even the 16 d³ and d⁵ ions of V to Fe, which have little orbital moment, were all too small in size in HSE06, by 30 to 57%. The 5 d⁷ and d⁸ ions of Co, Ni and Cu, whose orbital term is left out, were all too large, by 15 to 216%. For nuclei other than transition-metal guests' own, the method passed its check against 73 measured couplings of 45 centres: HSE06's median error in a coupling's size was 7%, with 65 within 30%. DD-PBE0's was 7%, r²SCAN's 10% and PBEsol's 19%. HSE06's median error in 16 measured quadrupole couplings' sizes was 8%, and 58 of 71 centres had the point group of their source's model. Signs weren't checked, and many of the measured values were read from abstracts or from others' tables. Another 8 measured centres have no finished calculation.", "known_error": "In tests in HSE06 on a few centres, the largest coupling of the atom with the most spin changed by up to 7% in a cell twice as large (5 centres, in SiC, AlN, Si₃N₄ and HfO₂), by up to 3% with a higher cutoff and finer grids (9 centres), and by under 1% when relaxed further (10). In the first two of those tests, weaker couplings changed by up to 11% and 6%. All of those were at the Γ point. For five more centres in smaller cells of InGaZnO₄, In₂O₃ and ZnO, three of them at a mean-value point, the higher cutoff and finer grids changed none by over 4%. In narrower gaps the spin reaches further, and the errors are larger: for Se⁺ in Si, in PBEsol, 512 sites on a mesh changed the nearest Si's coupling by about 20%, and a weaker one by over a factor of two. Each PAW file was tested on a few small radicals or free ions, against all-electron X2C in PySCF in the same functional, with the coupling's operator by our own code. Each isotope below has VASP's error in a for the worst test with s-like spin, and for the worst with pure p or d spin, whose a comes from polarisation alone, where there was such a test. Those errors are percentages of the all-electron HSE06 value, and a positive one lies on the side away from zero. With p or d spin, much of r²SCAN's and PBEsol's difference from HSE06 in a is this error in the core's treatment, so b and the atoms' spins compare the functionals more fairly. The field gradients weren't tested in that way. Quadrupole couplings of B, Zn, Ga, Ge and In may be somewhat off. Searching 61 defects again, with three times the random moves, found a lower state at 7 of their 183 stable charges (4%).", "definitions": "Couplings are for H = S·A·I, with the state's whole spin S, and include the sign of the isotope's magnetic moment. The isotropic part a is the contact term. The axial part b is half of the dipolar principal value of largest size, so an axial tensor has a + 2b along its axis and a − b across it. At g = 2, 28.0 MHz splits a line by 1 mT. Vzz is the electric field gradient's principal value of largest size, and η is |Vxx − Vyy|/|Vzz|. In the methods other than HSE06, b and Vzz are from the principal values whose axes lie nearest to HSE06's. An atom's spin is the net spin, in electrons, of all the space that is nearer to it than to any other atom, so a vacancy's is shared among its neighbours. The parts by angular momentum are those within its PAW sphere, which misses much of a diffuse orbital and can take in some of a neighbour's. Places are in Å from the defect's middle. They and the axes are in the Cartesian frame of the primitive cell below. A small v is a vacancy.", "notes": ["Spin lies in the d shell of Ag. Except in high-spin d⁵ and octahedral d³, the missing orbital term can change its couplings by up to a factor of three, or even their sign."], "structure_in_HSE06": {"in_words": "One Ag lies 0.47 Å from a 4-fold site of Zn, with 4 O at 2.19 to 2.67 Å and 1 S at 2.32 Å. One S lies on a 4-fold site of O, with 3 Zn at 2.27 Å and 1 Ag at 2.32 Å. Those two atoms are 2.32 Å apart.", "atoms_as_element_x_y_z_spin": ["Ag 0.00 0.00 -1.16 0.35", "S 0.00 0.00 1.16 0.32", "O -0.01 2.18 -1.42 0.07", "O 1.88 -1.11 -1.42 0.07", "O -1.89 -1.11 -1.42 0.07", "Zn 1.83 -1.08 1.96 0.01", "Zn -1.84 -1.08 1.95 0.01", "Zn -0.01 2.12 1.97 0.01", "O 0.00 -0.01 -3.83 0.03"]}, "spin_on_all_atoms_by_element": {"HSE06": {"Ag": 0.35, "O": 0.3, "S": 0.32, "Zn": 0.03}, "DD-PBE0": {"Ag": 0.35, "O": 0.3, "S": 0.32, "Zn": 0.03}, "r²SCAN": {"Ag": 0.32, "O": 0.34, "S": 0.3, "Zn": 0.04}, "PBEsol": {"Ag": 0.3, "O": 0.36, "S": 0.28, "Zn": 0.07}, "PBEsol on the mesh": {"Ag": 0.3, "O": 0.36, "S": 0.27, "Zn": 0.07}}, "isotopes": {"¹⁰⁷Ag": {"I": "1/2", "γ/2π_MHz/T": -1.731, "natural_abundance_percent": 51.839, "tests_on_radicals": {"with pure d spin": {"all_electron_a_in_HSE06_MHz": 108, "VASP's_error_percent": {"HSE06": 2}}, "with s-like spin": {"all_electron_a_in_HSE06_MHz": -1759, "VASP's_error_percent": {"HSE06": 1, "r²SCAN": 1, "PBEsol": 0}}, "VASP's_error_in_b_in_HSE06_percent": 1}}, "³³S": {"I": "3/2", "γ/2π_MHz/T": 3.272, "Q_barn": -0.0678, "natural_abundance_percent": 0.76, "tests_on_radicals": {"with s-like spin": {"all_electron_a_in_HSE06_MHz": 230, "VASP's_error_percent": {"HSE06": 1, "r²SCAN": -3, "PBEsol": 3}}, "with pure p spin": {"all_electron_a_in_HSE06_MHz": 34.3, "VASP's_error_percent": {"HSE06": -1, "r²SCAN": -18, "PBEsol": 18}}, "VASP's_error_in_b_in_HSE06_percent": 0}}, "¹⁷O": {"I": "5/2", "γ/2π_MHz/T": -5.774, "Q_barn": -0.0256, "natural_abundance_percent": 0.038, "tests_on_radicals": {"with s-like spin": {"all_electron_a_in_HSE06_MHz": -275, "VASP's_error_percent": {"HSE06": 3, "r²SCAN": 15, "PBEsol": 6}}, "with pure p spin": {"all_electron_a_in_HSE06_MHz": -58.8, "VASP's_error_percent": {"HSE06": 5, "r²SCAN": 69, "PBEsol": 19}}, "VASP's_error_in_b_in_HSE06_percent": 2}}, "⁶⁷Zn": {"I": "5/2", "γ/2π_MHz/T": 2.669, "Q_barn": 0.122, "natural_abundance_percent": 4.1, "tests_on_radicals": {"with s-like spin": {"all_electron_a_in_HSE06_MHz": 577, "VASP's_error_percent": {"HSE06": -2, "r²SCAN": -1, "PBEsol": 0}}, "VASP's_error_in_b_in_HSE06_percent": 3}}}, "about_the_shells": "No symmetry was imposed on the runs. The approximate point group has those of the crystal's operations that keep the nearby atoms within 0.07 Å (0.2 Å in a flexible network, if its bonds match), and the main spins and their couplings within 15%, in HSE06 or on a mesh if one was run. Spins and tensors are averaged over it, since the supercell and its k-point often have less symmetry than the defect. Where they split like nuclei by more than that, the group found is too low. A shell is the nuclei of one element that lie about as far from the defect's middle and whose principal values match within about 5% of the largest, by symmetry or by chance. Its values are their mean, and its place, neighbours and axis are those of one of them. Only the defect's own atoms, those with the most spin and the most strongly coupled are given, and none that lies nearly as close to the defect's image in the next cell. The values are for one frozen structure, whose spin can be gathered on fewer atoms than ESR finds. A real centre that hops or tunnels between like distortions shows their average, and one on another of the host's sites may differ.", "approximate_point_group": "C3v", "shells": [{"nucleus": "¹⁰⁷Ag", "count": 1, "role": "the defect's own and the one with the most spin in HSE06", "place_Å": "0.00 0.00 -1.16", "neighbours": "3 O at 2.19 to 2.21 Å and 1 S at 2.32 Å", "spin_on_each_atom": {"HSE06": 0.352, "DD-PBE0": 0.35, "r²SCAN": 0.317, "PBEsol": 0.298, "PBEsol on the mesh": 0.299}, "spin_in_its_sphere_in_HSE06": {"s": -0.005, "p": 0.005, "d": 0.342, "f": 0.001}, "isotropic_a_MHz": {"HSE06": 89.0, "DD-PBE0": 86.6, "r²SCAN": 71.8, "PBEsol": 39.8, "PBEsol on the mesh": 40.3}, "core's_part_of_a_in_HSE06_MHz": 13.8, "axial_b_MHz": {"HSE06": -29.2, "DD-PBE0": -28.9, "r²SCAN": -24.9, "PBEsol": -23.6, "PBEsol on the mesh": -23.5}, "principal_values_in_HSE06_MHz": [118, 118, 30.7], "axis_of_b_in_HSE06": "0.00 0.00 1.00"}, {"nucleus": "³³S", "count": 1, "role": "the defect's own", "place_Å": "0.00 0.00 1.16", "from_the_nearest_atom_with_the_most_spin_Å": 2.32, "neighbours": "3 Zn at 2.27 Å and 1 Ag at 2.32 Å", "spin_on_each_atom": {"HSE06": 0.321, "DD-PBE0": 0.318, "r²SCAN": 0.297, "PBEsol": 0.275, "PBEsol on the mesh": 0.274}, "spin_in_its_sphere_in_HSE06": {"s": 0.014, "p": 0.206}, "isotropic_a_MHz": {"HSE06": 47.5, "DD-PBE0": 45.8, "r²SCAN": 55.7, "PBEsol": 39.9, "PBEsol on the mesh": 38.6}, "axial_b_MHz": {"HSE06": 33.3, "DD-PBE0": 33.0, "r²SCAN": 29.8, "PBEsol": 28.2, "PBEsol on the mesh": 28.1}, "principal_values_in_HSE06_MHz": [114, 14.2, 14.2], "axis_of_b_in_HSE06": "0.00 0.00 1.00", "quadrupole_coupling_eQVzz/h_MHz": {"HSE06": -20.4, "DD-PBE0": -20.2, "r²SCAN": -17.6, "PBEsol": -17.2, "PBEsol on the mesh": -16.9}, "η_in_HSE06": 0.0}, {"nucleus": "¹⁷O", "count": 3, "place_Å": "1.88 -1.11 -1.42", "from_the_nearest_atom_with_the_most_spin_Å": 2.19, "neighbours": "3 Zn at 1.93 to 1.95 Å and 1 Ag at 2.19 Å", "spin_on_each_atom": {"HSE06": 0.071, "DD-PBE0": 0.071, "r²SCAN": 0.078, "PBEsol": 0.077, "PBEsol on the mesh": 0.077}, "spin_in_its_sphere_in_HSE06": {"s": 0.003, "p": 0.064}, "isotropic_a_MHz": {"HSE06": -17.0, "DD-PBE0": -16.4, "r²SCAN": -18.1, "PBEsol": -10.7, "PBEsol on the mesh": -11.2}, "core's_part_of_a_in_HSE06_MHz": 10.5, "axial_b_MHz": {"HSE06": -12.5, "DD-PBE0": -12.5, "r²SCAN": -13.3, "PBEsol": -12.5, "PBEsol on the mesh": -12.4}, "principal_values_in_HSE06_MHz": [-41.9, -4.59, -4.45], "axis_of_b_in_HSE06": "0.74 -0.43 -0.52", "quadrupole_coupling_eQVzz/h_MHz": {"HSE06": 0.8, "DD-PBE0": 0.8, "r²SCAN": 0.75, "PBEsol": 0.77, "PBEsol on the mesh": 0.79}, "η_in_HSE06": 0.65}, {"nucleus": "¹⁷O", "count": 1, "place_Å": "0.00 -0.01 -3.83", "from_the_nearest_atom_with_the_most_spin_Å": 2.67, "neighbours": "4 Zn at 2.01 to 2.02 Å", "spin_on_each_atom": {"HSE06": 0.031, "DD-PBE0": 0.031, "r²SCAN": 0.032, "PBEsol": 0.033, "PBEsol on the mesh": 0.034}, "spin_in_its_sphere_in_HSE06": {"s": 0.003, "p": 0.025}, "isotropic_a_MHz": {"HSE06": -22.1, "DD-PBE0": -22.2, "r²SCAN": -25.3, "PBEsol": -25.8, "PBEsol on the mesh": -24.1}, "core's_part_of_a_in_HSE06_MHz": 3.76, "axial_b_MHz": {"HSE06": -4.86, "DD-PBE0": -4.84, "r²SCAN": -4.77, "PBEsol": -4.5, "PBEsol on the mesh": -4.75}, "principal_values_in_HSE06_MHz": [-31.8, -17.2, -17.2], "axis_of_b_in_HSE06": "0.00 0.00 1.00", "quadrupole_coupling_eQVzz/h_MHz": {"HSE06": -0.7, "DD-PBE0": -0.69, "r²SCAN": -0.61, "PBEsol": -0.63, "PBEsol on the mesh": -0.64}, "η_in_HSE06": 0.0}, {"nucleus": "¹⁷O", "count": 3, "place_Å": "-0.01 1.89 3.92", "from_the_nearest_atom_with_the_most_spin_Å": 5.41, "neighbours": "4 Zn at 1.96 to 1.98 Å", "spin_on_each_atom": {"HSE06": 0.015, "DD-PBE0": 0.015, "r²SCAN": 0.018, "PBEsol": 0.019, "PBEsol on the mesh": 0.019}, "spin_in_its_sphere_in_HSE06": {"s": 0.001, "p": 0.012}, "isotropic_a_MHz": {"HSE06": -6.36, "DD-PBE0": -6.36, "r²SCAN": -7.18, "PBEsol": -6.56, "PBEsol on the mesh": -6.74}, "core's_part_of_a_in_HSE06_MHz": 2.01, "axial_b_MHz": {"HSE06": -2.5, "DD-PBE0": -2.52, "r²SCAN": -3.04, "PBEsol": -3.11, "PBEsol on the mesh": -3.01}, "principal_values_in_HSE06_MHz": [-11.4, -3.86, -3.84], "axis_of_b_in_HSE06": "0.00 0.58 0.82", "quadrupole_coupling_eQVzz/h_MHz": {"HSE06": -0.57, "DD-PBE0": -0.57, "r²SCAN": -0.55, "PBEsol": -0.55, "PBEsol on the mesh": -0.54}, "η_in_HSE06": 0.43}, {"nucleus": "⁶⁷Zn", "count": 3, "place_Å": "-0.01 2.12 1.97", "from_the_nearest_atom_with_the_most_spin_Å": 3.78, "neighbours": "3 O at 1.95 to 1.96 Å and 1 S at 2.27 Å", "spin_on_each_atom": {"HSE06": 0.008, "DD-PBE0": 0.008, "r²SCAN": 0.008, "PBEsol": 0.011, "PBEsol on the mesh": 0.011}, "spin_in_its_sphere_in_HSE06": {"s": -0.001, "d": 0.005}, "isotropic_a_MHz": {"HSE06": -4.08, "DD-PBE0": -3.98, "r²SCAN": -5.45, "PBEsol": -2.05, "PBEsol on the mesh": -2.35}, "axial_b_MHz": {"HSE06": -0.66, "DD-PBE0": -0.68, "r²SCAN": -0.81, "PBEsol": -0.94, "PBEsol on the mesh": -0.93}, "principal_values_in_HSE06_MHz": [-5.4, -3.93, -2.92], "axis_of_b_in_HSE06": "1.00 0.00 0.00", "quadrupole_coupling_eQVzz/h_MHz": {"HSE06": 10.7, "DD-PBE0": 10.7, "r²SCAN": 10.3, "PBEsol": 10.3, "PBEsol on the mesh": 10.4}, "η_in_HSE06": 0.56}, {"nucleus": "⁶⁷Zn", "count": 3, "place_Å": "1.68 -1.00 -3.36", "from_the_nearest_atom_with_the_most_spin_Å": 2.95, "neighbours": "4 O at 1.95 to 2.01 Å", "spin_on_each_atom": {"HSE06": 0.001, "DD-PBE0": 0.001, "r²SCAN": 0.002, "PBEsol": 0.004, "PBEsol on the mesh": 0.004}, "spin_in_its_sphere_in_HSE06": {"s": -0.001, "d": 0.002}, "isotropic_a_MHz": {"HSE06": -3.38, "DD-PBE0": -3.33, "r²SCAN": -3.98, "PBEsol": -3.17, "PBEsol on the mesh": -3.0}, "axial_b_MHz": {"HSE06": 0.24, "DD-PBE0": 0.25, "r²SCAN": 0.41, "PBEsol": 0.5, "PBEsol on the mesh": 0.48}, "principal_values_in_HSE06_MHz": [-3.81, -3.42, -2.9], "quadrupole_coupling_eQVzz/h_MHz": {"HSE06": -5.05, "DD-PBE0": -5.05, "r²SCAN": -5.02, "PBEsol": -4.9, "PBEsol on the mesh": -4.9}, "η_in_HSE06": 0.68}, {"nucleus": "⁶⁷Zn", "count": 1, "place_Å": "-0.01 -0.02 -5.85", "from_the_nearest_atom_with_the_most_spin_Å": 4.69, "neighbours": "4 O at 1.97 to 2.02 Å", "spin_on_each_atom": {"HSE06": 0.004, "DD-PBE0": 0.004, "r²SCAN": 0.005, "PBEsol": 0.006, "PBEsol on the mesh": 0.006}, "spin_in_its_sphere_in_HSE06": {"s": 0.001, "p": 0.002, "d": 0.001}, "isotropic_a_MHz": {"HSE06": 2.65, "DD-PBE0": 2.77, "r²SCAN": 3.61, "PBEsol": 5.23, "PBEsol on the mesh": 4.5}, "axial_b_MHz": {"HSE06": 0.49, "DD-PBE0": 0.5, "r²SCAN": 0.62, "PBEsol": 0.69, "PBEsol on the mesh": 0.71}, "principal_values_in_HSE06_MHz": [3.62, 2.16, 2.16], "axis_of_b_in_HSE06": "0.00 0.00 1.00", "quadrupole_coupling_eQVzz/h_MHz": {"HSE06": 5.48, "DD-PBE0": 5.49, "r²SCAN": 5.47, "PBEsol": 5.54, "PBEsol on the mesh": 5.61}, "η_in_HSE06": 0.0}], "agreement_between_methods": {"about": "Each is against HSE06. The overlap is 1 − Σ|s − s′|/Σ(|s| + |s′|) over all atoms, and is 1 where their spins are the same. The counts and the mean are over the shells above that have a principal value of 5 MHz or more in HSE06, and the mean is of the changes' sizes, in the principal value whose axis lies nearest to that of HSE06's largest. DD-PBE0 has nearly HSE06's share of exact exchange in this host, so their agreement is little test.", "DD-PBE0": {"overlap_of_the_atoms'_spins": 1.0, "shells_with_the_same_sign_of_a": "6 of 6", "same_strongest_shell": true, "mean_change_in_the_largest_principal_value_percent": 1}, "r²SCAN": {"overlap_of_the_atoms'_spins": 0.94, "shells_with_the_same_sign_of_a": "6 of 6", "same_strongest_shell": false, "mean_change_in_the_largest_principal_value_percent": 14}, "PBEsol": {"overlap_of_the_atoms'_spins": 0.9, "shells_with_the_same_sign_of_a": "6 of 6", "same_strongest_shell": false, "mean_change_in_the_largest_principal_value_percent": 21}}, "host_crystal": {"space_group": "P6_3mc", "primitive_cell_Å": ["3.2354 0.0000 0.0000", "-1.6177 2.8020 0.0000", "0.0000 0.0000 5.2115"], "supercell_matrix": [[2, 4, -1], [1, -3, -1], [-4, -3, -1]], "nearest_image_Å": 12.4}, "run_times": ["a rough start in PBEsol or PBEsol+U, an HSE06 relaxation, and the couplings in HSE06 and then in the three other methods, and in PBEsol on a mesh, in VASP (140 atoms): 8,889 s on 32 vCPUs (AMD EPYC)."]}